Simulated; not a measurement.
{"formula": "Bi4Se5S", "space_group": "C2/m", "property": "electric field gradients and quadrupole couplings", "method": {"name": "r²SCAN+rVV10", "program": "dft", "known_error": "In our tests on 74 crystals, 83 quadrupole couplings of various elements lay typically 10% from the measured ones, and within 25% four times in five, though small ones can be far off."}, "notes": ["The gradients are for atoms at rest. Vzz is the tensor's principal value of largest size. A coupling is the size of eQVzz/h, for the isotope's tabulated quadrupole moment Q (Stone, IAEA, INDC(NDS)-0833, 2021, and for Bi arXiv:2503.19488). A site's number counts its element's sites in the structure's order. The gradients are calculated with harder PAW data than usual, which can change the gradients at elements other than Bi by about a tenth.", "Spin–orbit coupling is left out, which can move the gradients at and beside Bi. In our tests it moved some heavy elements' by next to nothing, and Bi's in Bi₂Se₃ by over half.", "The remaining notes are on the crystal's structure and ground state.", "Without spin–orbit coupling, the gap in r²SCAN+rVV10 of a compound of Pb, Bi or Po can be far wider than the real one, as it is in PbTe and Bi₂Te₃.", "With spin–orbit coupling a gap in r²SCAN+rVV10 is usually too narrow, so it needn't be nearer the real one than the gap without."], "structure": {"cell": {"a": 18.18, "b": 4.14, "c": 8.152, "beta": 104.35}, "sites": [["Bi", "4i", 0.1759, 0, 0.591], ["Bi", "4i", 0.485, 0, 0.2377], ["Se", "2a", 0, 0, 0], ["Se", "4i", 0.3333, 0, 0.6702], ["Se", "4i", 0.3331, 0, 0.156], ["S", "2c", 0, 0, 0.5]], "relaxed_in": "r²SCAN+rVV10", "starting_structure": "a calculated one from the Alexandria database"}, "values": {"sites": {"Bi1": {"Vzz_1e21_V_per_m2": 5.92, "asymmetry": 0.33, "Vzz_axis": "at 20° to its shortest bond (to Se)", "isotope": "209Bi", "quadrupole_coupling_size_MHz": 60.4, "highest_NQR_line_MHz": 9.99}, "Bi2": {"Vzz_1e21_V_per_m2": -46.8, "asymmetry": 0.02, "Vzz_axis": "towards a neighbouring Se", "isotope": "209Bi", "quadrupole_coupling_size_MHz": 478, "highest_NQR_line_MHz": 79.6}, "Se1": {"Vzz_1e21_V_per_m2": -39.2, "asymmetry": 0.04}, "Se2": {"Vzz_1e21_V_per_m2": 13.0, "asymmetry": 0.07}, "Se3": {"Vzz_1e21_V_per_m2": 13.8, "asymmetry": 0.14}, "S": {"Vzz_1e21_V_per_m2": -6.12, "asymmetry": 0.04, "isotope": "33S", "quadrupole_coupling_size_MHz": 10.3, "highest_NQR_line_MHz": 5.14}}}, "ground_state": {"method": "r²SCAN+rVV10", "program": "dft", "energy_above_hull_meV_per_atom": 87, "magnetic_order": "none"}, "notes_on_the_results": {"notes": ["By Löwdin's projections, Bi1's p orbital along the axis of Vzz holds 0.74 electrons, and the two across it 0.78 each on average; Bi2's p orbital along the axis of Vzz holds 0.84 electrons, and the two across it 0.74 each on average. These counts move charge from anions to cations, so they compare only between sites with like neighbours, and to about 0.03 electron. In our tests an imbalance of under 0.2 electron followed the gradient poorly."]}, "run_times": {"this_property": ["r²SCAN+rVV10 single point with electric field gradients (10 atoms, 135 k-points, 800 eV cutoff): 27 s on 16 vCPUs (AMD EPYC).", "r²SCAN+rVV10 single point (10 atoms, 135 k-points): 12 s on 16 vCPUs (AMD EPYC).", "Together these used 10 vCPU-minutes."]}}